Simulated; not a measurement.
{"formula": "SrIrIn3Ga", "space_group": "Pmma", "property": "optical response and colour of a metal", "method": {"name": "r²SCAN", "program": "dft", "known_error": "In our tests on 21 metals, its reflectance near 633 nm missed the measured one by 4 percentage points in the median, but by 19 to 28 in copper, TiN and AuAl₂, and in an earlier test by 38 in VN."}, "notes": ["The spectrum is that of independent particles, without local fields or spin–orbit coupling. The free electrons' damping isn't calculated, but taken as 0.1 eV. The transitions between bands are smeared by 0.1 eV, and their lifetimes, which would smooth peaks and dips, are left out.", "A reflectance is a flat surface's at normal incidence, and the colour is that of its mirror reflection in daylight. They and ε are means over polarisations. The film is free-standing and has that mean ε, and the sunlight is AM1.5G. The sphere is far smaller than the wavelength, and a value for a range is a mean over photon energy.", "The lowest plasmon is taken as the first energy at which ε₁ rises through zero with an ε₂ under 2, or under 5 if that zero is sharp. The strongest peak of energy loss can lie far higher. Over 8 eV ε₁ often grazes zero, so the plasmon can be many eV wide, and another zero could have counted. Its energy hasn't been tested against measurement."], "values": {"unscreened_plasma_energy_of_free_electrons_eV": 3.86, "least_unscreened_plasma_energy_over_polarisations_eV": 3.17, "polarisation_of_plasmon_and_onset": "along a", "lowest_plasmon_eV": 12.42, "interband_onset_eV": null, "reflectance_percent": {"450 nm": 59, "550 nm": 58, "633 nm": 55, "650 nm": 55}, "permittivity_at_633_nm": {"ε1": 8.3, "ε2": 27}, "interband_ε2": {"0.5 eV": 16, "0.75 eV": 13, "1 eV": 13, "1.25 eV": 14, "1.5 eV": 17, "2 eV": 27, "3 eV": 15, "5 eV": 7.6}, "colour_CIELAB": {"L*": 80, "a*": -3, "b*": -2, "C*": 3}, "sunlight_absorbed_by_an_opaque_piece_percent": 46, "daylight_through_a_10_nm_film_percent": 15, "width_of_hyperbolic_range_eV": 0.0, "absorption_of_a_small_sphere_in_water_um2_per_um3": {"400 to 700 nm": 11, "700 to 1350 nm": 4.5}, "mean_interband_ε2_from_800_to_2500_nm": 14}, "structure": {"cell": {"a": 8.246, "b": 4.381, "c": 7.586}, "sites": [["Sr", "2e", 0.25, 0, 0.3976], ["Ir", "2e", 0.25, 0, 0.8317], ["In", "2f", 0.25, 0.5, 0.0691], ["In", "4j", 0.0632, 0.5, 0.6998], ["Ga", "2a", 0, 0, 0]], "relaxed_in": "r²SCAN", "starting_structure": "a calculated one from the Open Quantum Materials Database"}, "ground_state": {"method": "r²SCAN", "program": "dft", "energy_above_hull_meV_per_atom": 0, "magnetic_order": "none"}, "notes_on_the_results": {"notes": ["The free electrons' plasma energy is 3.86 eV (4.2 along a, 4.1 along b and 3.2 along c). The plasmon is given for light polarised along a, where the crystal conducts best. That polarisation's ε₁ first rises through zero at 0.98 eV, but with an ε₂ of 12 that is too damped to count as a plasmon. The lowest zero that is sharp, or has little loss, is the plasmon at 12.42 eV.", "Up to 8 eV, the mean ε₂ of the transitions between bands has a local peak of 29 at 2.2 eV. For light polarised along a, the ε₂ of the transitions between bands is already over 1 at 0.3 eV, the lowest energy that is looked at, so no onset is given. A clear window, in which it stays under 1 just above the plasmon, is looked for only where the plasmon lies under 5 eV.", "At 633 nm, by axis, ε is 7.6 + 31i along a, 12 + 19i along b and 5.8 + 33i along c. Depending on the polarisation, it reflects 57% along a, 47% along b and 59% along c, a contrast of 12 points.", "Between 0.5 and 5 eV, a small sphere of it in water absorbs with its most prominent peak at 0.96 eV, where its cross-section for each volume is 5.8 μm² per μm³ and ε is −1.3 + 12i for the polarisation that absorbs most. By 5 eV that cross-section has risen further, to 70. The sphere's plasmon needs ε₁ near −3.5 and a small ε₂.", "From 2.24 eV to 2.63 eV, ε₁ is negative for one polarisation and positive for another, and that is the widest of several such stretches. But to count as hyperbolic it has to be larger in size than ε₂ in both, and no such range is 0.05 eV wide. Within that stretch it comes nearest at 2.37 eV, where ε is −0.44 + 32i along a, 5.4 + 22i along b and −7.5 + 29i along c."]}, "run_times": {"this_property": ["r²SCAN single point with independent-particle optics (12 atoms, 224 k-points, 112-point k-mesh for the optics, 177 bands, k·p interpolation between the k-points): 3.1 min on 4 vCPUs (AMD EPYC)."]}}